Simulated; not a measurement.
{"formula": "TaNiS5", "space_group": "Cmcm", "property": "lattice thermal conductivity", "of": {"temperature_K": 300}, "method": {"name": "the phonons' Boltzmann equation with three-phonon, four-phonon and isotope scattering but none by electrons, and wave-like tunnelling between branches, on forces from r²SCAN+rVV10", "program": "The DFT code, phono3py 4.13 and FourPhonon 1.3, with our own scripts for the force constants", "known_error": "In our test on six metals, against the lattice's part in published calculations that have the electrons' scattering, three came within 15% and three were about 2 to 4 times too high, and four carbides and nitrides that we checked for their high values were 4 to 9 times too high."}, "notes": ["The conductivity is a mean over directions, for the perfect lattice as it is at 0 K, whether or not that survives to this temperature.", "The force constants were fitted to the forces in 100 randomly displaced supercells, without the long-range forces of Born charges, which need a gap.", "Across weak bonds the value is the least sure: in three layered crystals, other random supercells moved it by 11 to 24%, and the ratio of the best direction to the worst by up to 37%.", "The strongest bonds set the cubic forces' share, which says little of a loosely held atom.", "The carriers' medians are weighted by the heat that each mode carries, and that of the free path needn't be the product of the other two. These medians follow whichever modes still carry the heat, so more scattering can raise them.", "The carriers' speed along a direction is only its part that way, and the figures that name no direction are of the mean.", "Branches are counted from the lowest at each wavevector.", "The phonons' mesh has 450 wavevectors, and a listed mode's share of the heat is that of all its equivalent wavevectors together. The modes nearest Γ also stand for the longer waves that the mesh misses, so their shares, and those of the lowest frequencies, depend on the mesh.", "Tunnelling between branches is in the conductivity, and is left out of the shares of the heat and of the medians.", "The crystal is taken as perfectly ordered, and any mixing of its elements on one kind of site, as in a solid solution, would usually lower the conductivity, and greatly if their masses differ widely.", "An element's sites are numbered in the order in which the structure lists them.", "The heat capacity and the diffusivity too are the vibrations' alone.", "The supercells' electrons are smeared by 0.2 eV, which weakens any anomaly that comes from the Fermi surface.", "Wavevectors q are in the reciprocal axes of the conventional cell. After ≡ comes the shortest equivalent one.", "The values leave out spin–orbit coupling."], "values": {"conductivity_W_per_m_K": 13, "conductivity_by_axis_W_per_m_K": {"a": 24, "b": 2.6, "c": 11}, "isotopically_pure_conductivity_W_per_m_K": 13, "conductivity_in_100_nm_grains_W_per_m_K": 7.5, "conductivity_by_axis_within_one_100_nm_grain_W_per_m_K": {"a": 15, "b": 0.97, "c": 6.6}, "frequency_below_which_heat_is_carried_in_100_nm_grains_cm-1": {"50%": 82, "90%": 189}, "percent_of_heat_by_the_lowest_three_branches_in_100_nm_grains": 36, "lattice_thermal_diffusivity_mm2_per_s": 6.3, "isochoric_heat_capacity_MJ_per_m3_K": 1.99, "heat_carriers": {"median_free_path_nm": 52, "median_speed_km_per_s": 2.7, "median_lifetime_ps": 13, "percent_of_heat_capacity_that_carries_half_the_heat": 2.1}, "heat_carriers_along_the_best_direction": {"median_speed_km_per_s": 2.5, "median_lifetime_ps": 11, "percent_of_heat_capacity_that_carries_half_the_heat": 1.8}, "heat_carriers_along_the_worst_direction": {"median_speed_km_per_s": 1.8, "median_lifetime_ps": 84, "percent_of_heat_capacity_that_carries_half_the_heat": 0.11}, "frequency_below_which_heat_is_carried_cm-1": {"50%": 56, "90%": 141}, "percent_of_heat_by_frequency_cm-1": {"0 to 25": 9, "25 to 50": 35, "50 to 75": 15, "75 to 100": 13, "100 to 125": 12, "125 to 150": 6, "150 to 175": 2, "175 to 200": 1, "200 to 225": 0, "225 to 250": 1, "over 250": 4}, "percent_of_heat_by_branch": {"1": 13, "2": 14, "3": 20, "4": 5, "5": 20, "6": 7, "7 to 42": 21}, "modes_that_carry_the_most_heat": [{"branch": 3, "at": "q = (1/15, 1/5, 0)", "equivalent_wavevectors": 4, "frequency_cm-1": 39, "speed_km_per_s": 5.4, "lifetime_ps": 76, "percent_of_heat": 4.1}, {"branch": 3, "at": "q = (1/15, 0, 0)", "equivalent_wavevectors": 2, "frequency_cm-1": 38, "speed_km_per_s": 5.5, "lifetime_ps": 78, "percent_of_heat": 2.7}, {"branch": 5, "at": "q = (0, 1/5, 1/3)", "equivalent_wavevectors": 4, "frequency_cm-1": 49, "speed_km_per_s": 5.2, "lifetime_ps": 40, "percent_of_heat": 2.5}, {"branch": 3, "at": "q = (1/15, 2/5, 0)", "equivalent_wavevectors": 4, "frequency_cm-1": 41, "speed_km_per_s": 4.9, "lifetime_ps": 55, "percent_of_heat": 2.0}, {"branch": 3, "at": "q = (0, 1/5, 0)", "equivalent_wavevectors": 2, "frequency_cm-1": 15, "speed_km_per_s": 2.7, "lifetime_ps": 300, "percent_of_heat": 1.8}, {"branch": 5, "at": "q = (0, 0, 1/3)", "equivalent_wavevectors": 2, "frequency_cm-1": 48, "speed_km_per_s": 5.2, "lifetime_ps": 42, "percent_of_heat": 1.8}, {"branch": 2, "at": "q = (1/15, 4/5, 0)", "equivalent_wavevectors": 4, "frequency_cm-1": 42, "speed_km_per_s": 4.3, "lifetime_ps": 60, "percent_of_heat": 1.6}, {"branch": 5, "at": "q = (0, 2/5, 1/3)", "equivalent_wavevectors": 4, "frequency_cm-1": 49, "speed_km_per_s": 5.0, "lifetime_ps": 38, "percent_of_heat": 1.5}], "heat_capacity_weighted_anharmonic_linewidth_percent_of_frequency": 0.97, "cubic_forces_at_classical_thermal_displacements_percent_of_harmonic": 18, "four_phonon_percent_of_heat_carrying_phonons_scattering": 6, "tunnelling_percent_of_conductivity": 2}, "structure": {"cell": {"a": 3.301, "b": 12.06, "c": 13.012}, "sites": [["Ni", "4a", 0, 0, 0], ["Ta", "4c", 0, 0.4976, 0.25], ["S", "4c", 0, 0.8445, 0.25], ["S", "8f", 0, 0.1032, 0.1437], ["S", "8f", 0, 0.3995, 0.0739]], "relaxed_in": "r²SCAN+rVV10", "starting_structure": "a guess, made by putting other elements into another crystal's structure, and relaxing or resizing it with learned potentials"}, "ground_state": {"method": "r²SCAN+rVV10", "program": "dft", "energy_above_hull_meV_per_atom": 83, "magnetic_order": "none"}, "notes_on_the_results": {"notes": ["In r²SCAN+rVV10 the crystal has no gap, or one of under 0.1 eV. Heat that electrons carry, which is most of a good metal's, is left out, and so is their scattering of phonons. In our test, InAs, InSb and black phosphorus, whose calculated gaps are under 0.1 eV, came within 13% of their measured conductivities. Cu, TiC and θ-TaN came within 15% of the lattice's part in published calculations that have that scattering, but W was 4 times as high. Al was about 2 to 3.5 times as high as published even without it. TiN, HfN, TaC and NbC, which were checked for their high values, were 4 to 9 times as high as published lattice parts.", "The conductivity would be 7% higher without four-phonon scattering, and 9% lower in the relaxation-time approximation.", "Our own correction for the longest sound waves, which phono3py's mesh samples poorly, gives 9% of the conductivity.", "The grains' walls are taken to scatter every phonon. The conductivity in grains includes 0.25 W/(m K) of tunnelling, which was calculated again with the walls' scattering added to the modes' widths. The values by axis within one grain include tunnelling.", "By the fitted force constants, the lowest optical mode at Γ is 50 cm⁻¹, moving the atoms mostly along b, with 71% of its kinetic energy on Ta and 29% on S (13% on S2 and 10% on S1); and the lowest mode of the waves that double the cell, at the zone-boundary point q = (1, 0, 0) ≡ (0, 1, 0), is 15 cm⁻¹, moving the atoms mostly along c, with 47% of its kinetic energy on Ta, 39% on S (16% on S2 and 16% on S3) and 14% on Ni. Under 40 cm⁻¹ the fit can be off by tens of cm⁻¹, and can hide a weak instability. A mode can be low because its atoms are heavy, so these shares needn't show which atom is held most loosely.", "A separate calculation of its harmonic spectrum, by frozen waves, found no imaginary mode at its own wavevectors."]}, "run_times": {"this_property": ["Drawing of randomly displaced supercells: 2 s on 4 vCPUs (Intel Xeon).", "r²SCAN+rVV10 single point, 104 runs: from 11 s (42 atoms, 32 k-points) to 2.8 min (70 atoms, 32 k-points) on 16 vCPUs, summing to 69 min.", "phono3py and FourPhonon, phonon Boltzmann transport with three-phonon scattering and randomly sampled four-phonon processes, after a fit of force constants to given forces (14 atoms, 450 three-phonon q-points): 3.0 min on 16 vCPUs (AMD EPYC).", "Together these used 19 vCPU-hours."]}}